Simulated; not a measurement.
{"formula": "LiBa2ReO6", "space_group": "Fm-3m", "property": "phonon spectrum", "method": {"name": "harmonic phonons by finite displacements in r²SCAN", "program": "The DFT code for the forces and phonopy 4.13 for the interpolation, with our own scripts for the force constants and sums", "known_error": "In our tests of r²SCAN on insulators without moments, the highest optical frequency at Γ, without any longitudinal shift, was typically 1.3% from the measured one (91 crystals) and the entropy at 298 K 1.2% (62), with nine in ten within about 6 and 4%, but one soft polar mode was 30% too low."}, "notes": ["The force constants are from frozen waves at 6 distinct wavevectors, on a superlattice that is at least 16 Å across.", "The LO–TO splitting is from Born charges and ε∞ found by perturbation theory with r²SCAN.", "The sums over the modes are given whether or not the crystal survives to each temperature, and leave out anharmonicity and thermal expansion.", "An instability between the calculated wavevectors could be missed, as could a weak one to a uniform strain.", "The Debye temperature is that of a Debye spectrum with the same mean frequency, and can lie far from the usual one, which rests on the sound waves.", "The dispersion's lines are in the reciprocal axes of the conventional cell, and run from Γ up to the wave that doubles the primitive cell. A point with * is interpolated, which is least sure for the lowest branches, and can make a real mode imaginary. At ζ = 0 the longitudinal modes have their shift for that direction.", "The values leave out spin–orbit coupling.", "The remaining notes are on the crystal's structure and ground state.", "The gap in r²SCAN is typically 20 to 30% too narrow, by our tests."], "values": {"has_imaginary_modes": false, "highest_frequency_cm-1": 812, "optical_frequencies_at_gamma_cm-1": [114, 114, 114, 114, 114, 114, 120, 120, 120, 238, 238, 238, 247, 247, 247, 336, 336, 336, 456, 456, 456, 582, 582, 637, 637, 637, 812], "frequencies_at_zone_boundary_cm-1": {"L": [60, 60, 85, 93, 93, 113, 123, 123, 142, 157, 167, 167, 217, 270, 270, 276, 276, 314, 350, 350, 436, 445, 445, 493, 581, 581, 628, 628, 734, 804], "X": [72, 72, 86, 87, 87, 130, 130, 131, 138, 146, 211, 211, 216, 216, 224, 266, 266, 278, 384, 384, 435, 435, 448, 485, 587, 628, 628, 662, 691, 801]}, "dispersion_cm-1": {"(ζ, 0, 0)": {"ζ = 0": [0, 0, 0, 114, 114, 114, 114, 114, 114, 120, 120, 151, 238, 238, 238, 247, 247, 301, 336, 336, 456, 456, 456, 467, 582, 582, 637, 637, 719, 812], "ζ = 1/2": [55, 55, 84, 98, 98, 101, 125, 125, 126, 155, 159, 159, 237, 237, 256, 256, 259, 266, 358, 358, 448, 448, 455, 471, 585, 616, 633, 633, 713, 807], "ζ = 1": [72, 72, 86, 87, 87, 130, 130, 131, 138, 146, 211, 211, 216, 216, 224, 266, 266, 278, 384, 384, 435, 435, 448, 485, 587, 628, 628, 662, 691, 801]}, "(ζ, ζ, 0)": {"ζ = 0": [0, 0, 0, 114, 114, 114, 114, 114, 114, 120, 120, 151, 238, 238, 238, 247, 247, 301, 336, 336, 456, 456, 456, 467, 582, 582, 637, 637, 719, 812], "ζ = 1/2": [52, 68, 87, 91, 101, 113, 123, 129, 142, 160, 163, 168, 230, 242, 262, 265, 272, 312, 349, 380, 418, 446, 468, 473, 581, 605, 628, 638, 721, 804], "ζ = 1": [72, 72, 86, 87, 87, 130, 130, 131, 138, 146, 211, 211, 216, 216, 224, 266, 266, 278, 384, 384, 435, 435, 448, 485, 587, 628, 628, 662, 691, 801]}, "(ζ, ζ, ζ)": {"ζ = 0": [0, 0, 0, 114, 114, 114, 114, 114, 114, 120, 120, 151, 238, 238, 238, 247, 247, 301, 336, 336, 456, 456, 456, 467, 582, 582, 637, 637, 719, 812], "ζ = 1/4*": [41, 41, 80, 99, 105, 105, 124, 124, 134, 144, 144, 145, 230, 252, 252, 261, 261, 306, 342, 342, 443, 451, 451, 483, 588, 588, 629, 629, 726, 808], "ζ = 1/2": [60, 60, 85, 93, 93, 113, 123, 123, 142, 157, 167, 167, 217, 270, 270, 276, 276, 314, 350, 350, 436, 445, 445, 493, 581, 581, 628, 628, 734, 804]}}, "density_of_states": {"bin_width_cm-1": 50, "percent_of_modes": [1, 15, 17, 7, 8, 10, 3, 5, 6, 7, 0, 4, 9, 0, 3, 0, 3]}, "mean_frequency_cm-1": 316, "mean_frequency_by_element_cm-1": {"Li": 272, "Ba": 102, "Re": 198, "O": 414}, "debye_temperature_of_the_mean_frequency_K": 606, "widest_gap_cm-1": 87, "branch_groups": [{"branches": 18, "range_cm-1": [0, 314], "kinetic_energy_percent": {"O": 39, "Ba": 33, "Li": 15, "Re": 13}}, {"branches": 6, "range_cm-1": [336, 493], "kinetic_energy_percent": {"O": 87}}, {"branches": 4, "range_cm-1": [580, 662], "kinetic_energy_percent": {"O": 94}}, {"branches": 1, "range_cm-1": [691, 734], "kinetic_energy_percent": {"O": 93}}, {"branches": 1, "range_cm-1": [801, 812], "kinetic_energy_percent": {"O": 100}}], "zero_point_energy_meV_per_atom": 58.7, "vibrational_free_energy_meV_per_atom": {"50 K": 58, "100 K": 56, "200 K": 43, "298 K": 23, "600 K": -78, "1000 K": -268}, "vibrational_entropy_J_per_K_mol_atoms": {"50 K": 2.3, "100 K": 7.3, "200 K": 16.5, "298 K": 23.8, "600 K": 39.2, "1000 K": 51.4}, "isochoric_heat_capacity_J_per_K_mol_atoms": {"50 K": 4.7, "100 K": 10.1, "200 K": 16.6, "298 K": 19.9, "600 K": 23.4, "1000 K": 24.3}, "isochoric_specific_heat_at_298_K_J_per_g_K": 0.353, "mean_on_site_force_constant_N_per_m": {"Li": 33, "Ba": 102, "Re": 738, "O": 201}, "rms_displacement_along_one_axis_at_298_K_Å": {"Li": 0.145, "Ba": 0.086, "Re": 0.066, "O": 0.094}, "rms_displacement_along_one_axis_at_0_K_Å": {"Li": 0.099, "Ba": 0.037, "Re": 0.028, "O": 0.06}}, "structure": {"cell": {"a": 8.123}, "sites": [["Li", "4a", 0, 0, 0], ["Ba", "8c", 0.25, 0.25, 0.25], ["Re", "4b", 0.5, 0.5, 0.5], ["O", "24e", 0.2685, 0, 0]], "relaxed_in": "r²SCAN", "starting_structure": "a calculated one from the Materials Project"}, "ground_state": {"method": "r²SCAN", "program": "dft", "energy_above_hull_meV_per_atom": 0, "magnetic_order": "none"}, "notes_on_the_results": {"notes": ["The optical frequencies at Γ are without the shift of the longitudinal modes, which takes none above the highest.", "The zone's boundary is listed only where a wave doubles the cell. The softest mode there has 48% of its kinetic energy on Ba, 39% on Re and 13% on O, and moves the atoms mostly across the wavevector."]}, "run_times": {"this_property": ["r²SCAN single point (10 atoms, 256 k-points): 7 s on 4 vCPUs (AMD EPYC).", "r²SCAN single point, 24 runs: from 9 s (10 atoms, 256 k-points) to 42 s (40 atoms, 64 k-points) on 16 vCPUs (AMD EPYC), summing to 8.9 min.", "r²SCAN DFPT permittivity and Born charges with their ground state (10 atoms, 5×5×5 k-mesh, further k-points of its own for the field's response): 13 s on 4 vCPUs (AMD EPYC).", "phonopy, phonon spectrum and thermal properties from given force constants (10 atoms): 2 s on 4 vCPUs (AMD EPYC).", "phonopy, phonon density of states from given force constants (10 atoms): 2 s on 4 vCPUs (AMD EPYC).", "phonopy, phonon dispersion from given force constants (10 atoms): 1 s on 4 vCPUs (AMD EPYC).", "Together these used 2.4 vCPU-hours."]}}